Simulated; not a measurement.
{"formula": "Cs2Th(AsO4)2", "space_group": "I4_1/amd", "property": "electric field gradients and quadrupole couplings", "method": {"name": "r²SCAN", "program": "dft", "known_error": "In our tests on 74 crystals, 83 quadrupole couplings of various elements lay typically 10% from the measured ones, and within 25% four times in five, though small ones can be far off."}, "notes": ["The gradients are for atoms at rest. Vzz is the tensor's principal value of largest size. A coupling is the size of eQVzz/h, for the isotope's tabulated quadrupole moment Q (Stone, IAEA, INDC(NDS)-0833, 2021). A site's number counts its element's sites in the structure's order.", "Spin–orbit coupling is left out, which can move the gradients at and beside Th. In our tests it moved some heavy elements' by next to nothing, and Bi's in Bi₂Se₃ by over half.", "We haven't compared a gradient at Th with measurement, so the known error doesn't cover it.", "The remaining notes are on the crystal's structure and ground state.", "The gap in r²SCAN is typically 20 to 30% too narrow, by our tests."], "caution": "Some of these results are doubtful; see the notes after them.", "structure": {"origin_choice": 2, "cell": {"a": 7.367, "c": 18.557}, "sites": [["Cs", "8c", 0, 0, 0], ["Th", "4b", 0, 0.25, 0.375], ["As", "8e", 0, 0.25, 0.1995], ["O", "16h", 0, 0.0663, 0.605], ["O", "16h", 0, 0.0729, 0.2573]], "relaxed_in": "r²SCAN", "starting_structure": "a measured one from the Crystallography Open Database"}, "values": {"sites": {"Cs": {"Vzz_1e21_V_per_m2": 18.4, "asymmetry": 0.91, "isotope": "133Cs", "quadrupole_coupling_size_MHz": 1.53, "highest_NQR_line_MHz": 0.298}, "Th": {"Vzz_1e21_V_per_m2": 7.28, "asymmetry": 0.0, "isotope": "229Th", "quadrupole_coupling_size_MHz": 547, "highest_NQR_line_MHz": 164}, "As": {"Vzz_1e21_V_per_m2": 1.89, "asymmetry": 0.97, "isotope": "75As", "quadrupole_coupling_size_MHz": 14.2, "highest_NQR_line_MHz": 8.13}, "O1": {"Vzz_1e21_V_per_m2": 12.1, "asymmetry": 0.15, "isotope": "17O", "quadrupole_coupling_size_MHz": 7.51, "highest_NQR_line_MHz": 2.24}, "O2": {"Vzz_1e21_V_per_m2": 11.5, "asymmetry": 0.19, "isotope": "17O", "quadrupole_coupling_size_MHz": 7.1, "highest_NQR_line_MHz": 2.12}}}, "ground_state": {"method": "r²SCAN", "program": "dft", "energy_above_hull_meV_per_atom": 0, "magnetic_order": "none"}, "notes_on_the_results": {"notes": ["By Löwdin's projections, As's p orbital along the axis of Vzz holds 0.67 electrons, and the two across it 0.67 each on average. These counts move charge from anions to cations, so they compare only between sites with like neighbours, and to about 0.03 electron. In our tests an imbalance of under 0.2 electron followed the gradient poorly.", "Where the asymmetry is near 1, Vzz's sign and axis say little."]}, "run_times": {"this_property": ["r²SCAN single point with electric field gradients (26 atoms, 75 k-points): 24 s on 4 vCPUs (AMD EPYC).", "r²SCAN single point (26 atoms, 75 k-points): 36 s on 4 vCPUs (AMD EPYC).", "Together these used 4.0 vCPU-minutes."]}}